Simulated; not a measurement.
{"material": "amorphous SiO₂/largely crystalline HfO₂ with an oxide layer of 50% P and 50% W", "family": "dipole layers between amorphous silica and largely crystalline hafnia", "design": {"dopant": "W", "codopant": "P", "share": 50}, "added_cations_1e14_per_cm2": {"P": 3.63, "W": 3.63}, "method": "Learned potentials made this structure. NEP89 quenched the two films, and PET-MAD relaxed them, and then, with every mass set to 25 u, melted the middle of the stack at 5000 K, held it at 3200 K for 4.5 ps, cooled it to 1400 K in 9 ps and then to 100 K, and relaxed it. r²SCAN at 500 eV (PAW, Γ point, dipole correction) then relaxed it for up to 12 steps, towards 0.12 eV/Å. Atoms tagged 0 stayed where the potentials put them, and those tagged 2 moved as one body. The undoped stacks' and crystalline oxides' values were calculated beforehand in the DFT code, with the same PAW files. A threshold shift is the vacuum step of a blank, which is the same stack with a layer of HfO₂, less this stack's. In trials with P alone, no chain of bonds joined the silica to the hafnia in 3 of 16 cells. The shift of such a cell is that of two separate faces with the oxide between them, and not of a bonded gate stack.", "check_against_measurements": "This method missed its check: for six elements, differences between mean shifts were 0.32 V off, where 0.25 was allowed and predicting no change gives 0.44. That supports a large change's direction, and not its size. The other quantities are unchecked. No measured shift was compared for P. No measured shift was compared for W.", "limits": "There is no silicon channel, gate metal or fixed charge, and the layer was put at the interface by hand. The potentials have no explicit long-range electrostatics. PET-MAD's energies favour large dipoles more than r²SCAN's do, so it probably exaggerates differences between layers. The slab's free faces can set its gap. The melt's height is fixed by an assumed volume for each oxide, which the added thickness mostly repeats.", "note": "This is one small glass. Its step scatters from glass to glass by 0.6 to 1.2 V, depending on the layer, so only the mean of many is a prediction. A state's shares are as the DFT code divides it among the atoms, and another division would give other shares.", "zero_of_the_shifts": "The blank only adds HfO₂ to HfO₂, which should shift nothing, yet its vacuum step lies 0.26 ± 0.05 V from that of the stack with no layer, for an unknown cause. So the zero of these shifts is unsure by about that much, and those from the blank were mostly more negative than the measured ones.", "threshold_shift_of_all_cells_V": {"mean": -0.335, "standard_error": 0.097, "cells": 124, "mean_from_the_stack_with_no_layer": -0.058}, "r2SCAN": {"vacuum_step_hafnia_less_silica_eV": -0.31, "slab_gap_eV": 3.517, "highest_filled_state_shares": {"Si": 0.0, "O": 0.95, "Hf": 0.04, "W": 0.0, "P": 0.0}, "lowest_empty_state_shares": {"Si": 0.0, "O": 0.37, "Hf": 0.06, "W": 0.57, "P": 0.01}, "threshold_shift_V": -1.603, "largest_force_left_eV_per_angstrom": 0.062, "dopants": {"P": {"effective_coordination_number": 3.88, "oxygen_bond_angstrom": 1.532, "share_of_its_oxygens_on_Si": 0.47, "share_of_its_oxygens_on_Hf": 0.2}, "W": {"effective_coordination_number": 4.2, "oxygen_bond_angstrom": 1.816, "share_of_its_oxygens_on_Si": 0.16, "share_of_its_oxygens_on_Hf": 0.53}}, "Si_O_Si_bridges": 43, "oxygens_on_one_Si": 10, "O_O_bonds": 0}, "structure_from_the_learned_potentials": {"cell_angstrom": [10.5, 10.5, 31.0], "elements": "Si Si O O O O Si Si O Si Si Si O O Si O O O O O Si Si Si O Si Si O O Si Si O Si O O O O O Si Si O O O O O O O O O O O Si O Si O O O Si O O O Si O O O O O O O O Si Si O O O O O O O O Hf Hf O Hf Hf O O Hf O O Hf Hf O O O Hf O O O O O O O Hf O O Hf Hf Hf Hf O O Hf Hf O O O Hf Hf O O O O O O Hf O O Hf Hf O O O O Hf O O Hf O O O Hf O Hf O W O O O O O O O O P O O O O W W O P O O W O O O P P O O O O", "tags": "010100010111011111010101011000001110111100011011101101011010000110011010122222112222222112211212121211111112222112212221112122121212211111221111111111111111111111111111111111", "positions_angstrom": [[0.085, 1.847, 6.522], [1.075, 8.224, 9.562], [5.733, 1.923, 9.184], [2.658, 5.031, 11.946], [9.48, 2.924, 5.89], [9.494, 8.159, 6.462], [8.336, 3.964, 6.517], [0.335, 1.534, 15.382], [6.788, 7.422, 6.232], [3.45, 3.628, 11.724], [6.882, 1.196, 10.012], [2.782, 1.212, 13.399], [6.843, 3.628, 5.943], [1.737, 5.524, 14.41], [6.162, 8.706, 10.66], [5.066, 3.669, 15.432], [5.79, 8.839, 12.256], [7.247, 9.292, 18.027], [8.656, 5.58, 6.413], [7.589, 7.407, 13.722], [0.212, 9.227, 6.813], [1.547, 5.838, 12.873], [4.4, 2.756, 8.789], [0.134, 5.319, 12.209], [8.275, 7.118, 6.894], [8.675, 7.088, 9.995], [1.59, 9.182, 10.743], [4.267, 8.167, 5.45], [3.259, 9.254, 6.201], [3.869, 7.798, 8.569], [1.657, 8.867, 6.089], [5.261, 3.991, 6.204], [4.786, 3.684, 12.698], [8.526, 5.608, 10.584], [10.441, 9.649, 12.717], [4.216, 2.88, 5.579], [2.531, 10.183, 12.889], [5.227, 2.82, 14.014], [9.466, 4.577, 11.4], [3.782, 3.42, 10.138], [1.594, 2.156, 5.973], [10.28, 0.24, 6.326], [2.362, 7.375, 8.997], [4.933, 8.017, 9.834], [1.571, 1.601, 14.376], [8.092, 7.309, 8.514], [8.374, 1.48, 9.46], [2.65, 2.272, 12.158], [6.876, 1.764, 11.524], [3.715, 9.208, 7.771], [7.801, 2.382, 12.68], [7.621, 7.991, 10.82], [5.203, 6.975, 6.129], [8.456, 3.807, 12.409], [8.313, 3.641, 8.098], [8.027, 9.845, 13.335], [6.755, 8.808, 13.545], [0.012, 2.103, 8.123], [10.278, 7.388, 10.081], [4.516, 6.73, 7.569], [3.172, 1.799, 6.25], [5.078, 5.465, 5.504], [3.427, 1.845, 7.861], [1.625, 7.506, 12.708], [9.958, 3.502, 10.27], [3.462, 0.288, 5.693], [4.916, 3.97, 7.816], [4.243, 1.535, 14.058], [6.49, 10.139, 10.009], [9.313, 2.744, 8.991], [1.507, 9.071, 12.342], [0.502, 9.185, 8.431], [7.778, 1.362, 16.935], [4.212, 4.197, 23.737], [1.735, 2.442, 25.494], [4.544, 5.947, 25.548], [9.794, 2.44, 25.549], [1.735, 5.944, 25.495], [5.358, 0.235, 16.793], [9.061, 5.773, 19.962], [3.101, 9.444, 24.022], [6.984, 9.446, 25.493], [5.689, 7.693, 25.123], [0.437, 4.189, 25.124], [4.211, 0.695, 23.738], [1.684, 7.695, 23.536], [0.436, 7.691, 25.123], [7.982, 0.93, 19.648], [5.395, 6.099, 21.511], [0.44, 0.69, 25.124], [8.352, 9.443, 24.021], [9.186, 5.643, 17.945], [5.166, 4.289, 19.814], [9.464, 0.692, 23.736], [4.123, 2.562, 20.122], [6.934, 7.69, 23.536], [5.533, 9.505, 21.155], [1.735, 9.442, 25.494], [0.351, 9.571, 21.349], [6.986, 5.946, 25.496], [7.978, 5.94, 21.862], [2.912, 9.444, 21.889], [6.509, 4.312, 21.422], [5.579, 2.41, 21.559], [2.993, 0.71, 20.119], [1.341, 7.877, 21.513], [3.787, 5.891, 19.959], [3.1, 5.946, 24.022], [5.686, 0.693, 25.124], [4.543, 9.443, 25.548], [6.982, 2.442, 25.493], [3.865, 9.277, 20.02], [1.443, 0.668, 21.486], [9.794, 5.941, 25.546], [1.684, 4.194, 23.538], [3.087, 5.886, 17.938], [8.351, 2.44, 24.023], [8.351, 5.941, 24.021], [4.541, 2.447, 25.55], [7.91, 9.432, 21.913], [2.874, 2.512, 21.881], [10.47, 6.708, 20.917], [9.462, 4.189, 23.738], [8.15, 2.283, 21.89], [3.101, 2.446, 24.021], [6.934, 0.693, 23.537], [10.434, 4.254, 20.226], [5.686, 4.195, 25.125], [9.359, 2.505, 20.189], [6.931, 4.195, 23.538], [7.619, 7.231, 19.629], [1.684, 0.696, 23.537], [9.462, 7.692, 23.734], [6.687, 7.737, 21.382], [10.024, 2.878, 15.44], [2.625, 7.709, 19.985], [6.838, 0.668, 21.395], [5.084, 7.616, 19.435], [4.212, 7.695, 23.735], [9.794, 9.441, 25.548], [1.483, 4.076, 21.463], [2.62, 5.875, 21.807], [6.469, 7.367, 17.916], [3.51, 9.735, 15.354], [1.997, 0.855, 18.243], [1.463, 7.496, 16.383], [9.839, 0.259, 14.866], [6.407, 5.613, 14.755], [7.7, 3.934, 16.462], [5.022, 8.283, 16.816], [7.902, 4.043, 20.013], [0.288, 2.308, 21.696], [2.808, 9.772, 18.177], [4.833, 9.53, 15.942], [3.148, 2.17, 18.064], [0.86, 4.775, 16.748], [9.164, 1.389, 12.781], [0.912, 0.931, 16.766], [6.843, 0.519, 18.074], [9.353, 4.145, 16.835], [5.753, 5.515, 17.191], [7.772, 6.454, 14.97], [9.002, 5.633, 14.919], [0.628, 1.142, 19.453], [2.151, 5.946, 16.345], [4.009, 5.899, 15.426], [7.613, 7.31, 16.201], [2.7, 4.093, 19.91], [5.286, 5.178, 15.791], [9.392, 0.006, 13.431], [5.476, 1.056, 19.328], [6.803, 2.414, 13.944], [9.576, 2.941, 18.123], [5.982, 9.356, 14.817]]}, "structure_after_r2SCAN": {"cell_angstrom": [10.5, 10.5, 31.0], "elements": "Si Si O O O O Si Si O Si Si Si O O Si O O O O O Si Si Si O Si Si O O Si Si O Si O O O O O Si Si O O O O O O O O O O O Si O Si O O O Si O O O Si O O O O O O O O Si Si O O O O O O O O Hf Hf O Hf Hf O O Hf O O Hf Hf O O O Hf O O O O O O O Hf O O Hf Hf Hf Hf O O Hf Hf O O O Hf Hf O O O O O O Hf O O Hf Hf O O O O Hf O O Hf O O O Hf O Hf O W O O O O O O O O P O O O O W W O P O O W O O O P P O O O O", "tags": "010100010111011111010101011000001110111100011011101101011010000110011010122222112222222112211212121211111112222112212221112122121212211111221111111111111111111111111111111111", "positions_angstrom": [[0.085, 1.847, 6.522], [1.038, 8.169, 9.544], [5.733, 1.923, 9.184], [2.523, 4.867, 12.023], [9.48, 2.924, 5.89], [9.494, 8.159, 6.462], [8.336, 3.964, 6.517], [0.202, 1.319, 15.373], [6.788, 7.422, 6.232], [3.327, 3.479, 11.74], [6.867, 1.138, 9.978], [2.6, 1.076, 13.4], [6.843, 3.628, 5.943], [1.452, 5.328, 14.46], [6.163, 8.675, 10.649], [4.829, 3.306, 15.434], [5.729, 8.806, 12.224], [6.809, 8.864, 18.122], [8.656, 5.58, 6.413], [7.244, 7.156, 13.774], [0.212, 9.227, 6.813], [1.393, 5.684, 12.925], [4.4, 2.756, 8.789], [-0.018, 5.227, 12.241], [8.275, 7.118, 6.894], [8.643, 7.022, 10.001], [1.51, 9.064, 10.781], [4.267, 8.167, 5.45], [3.259, 9.254, 6.201], [3.869, 7.798, 8.569], [1.657, 8.867, 6.089], [5.261, 3.991, 6.204], [4.654, 3.474, 12.716], [8.436, 5.545, 10.596], [10.17, 9.353, 12.604], [4.216, 2.88, 5.579], [2.213, 10.067, 12.962], [5.087, 2.548, 13.991], [9.348, 4.482, 11.413], [3.722, 3.345, 10.15], [1.594, 2.156, 5.973], [10.28, 0.24, 6.326], [2.362, 7.375, 8.997], [4.931, 7.989, 9.822], [1.491, 1.572, 14.458], [8.092, 7.309, 8.514], [8.361, 1.486, 9.465], [2.5, 2.123, 12.139], [6.771, 1.597, 11.516], [3.715, 9.208, 7.771], [7.69, 2.194, 12.682], [7.618, 7.951, 10.837], [5.203, 6.975, 6.129], [8.362, 3.601, 12.352], [8.313, 3.641, 8.098], [7.864, 9.608, 13.554], [6.535, 8.617, 13.611], [0.012, 2.103, 8.123], [10.258, 7.278, 10.015], [4.516, 6.73, 7.569], [3.172, 1.799, 6.25], [5.078, 5.465, 5.504], [3.427, 1.845, 7.861], [1.501, 7.345, 12.743], [9.952, 3.495, 10.261], [3.462, 0.288, 5.693], [4.916, 3.97, 7.816], [4.12, 1.246, 13.97], [6.511, 10.069, 9.915], [9.313, 2.744, 8.991], [1.305, 8.895, 12.364], [0.502, 9.185, 8.431], [7.347, 0.943, 17.039], [3.632, 3.676, 23.81], [1.155, 1.921, 25.568], [3.964, 5.426, 25.622], [9.214, 1.919, 25.622], [1.155, 5.424, 25.569], [4.934, -0.18, 16.885], [8.562, 5.269, 20.057], [2.521, 8.923, 24.095], [6.404, 8.925, 25.566], [5.109, 7.172, 25.196], [-0.142, 3.668, 25.198], [3.632, 0.174, 23.811], [1.104, 7.174, 23.609], [-0.143, 7.17, 25.196], [7.543, 0.421, 19.744], [4.883, 5.6, 21.557], [-0.14, 0.169, 25.198], [7.772, 8.922, 24.095], [8.775, 5.194, 18.034], [4.688, 3.758, 19.901], [8.884, 0.17, 23.81], [3.62, 2.06, 20.233], [6.354, 7.17, 23.609], [5.014, 9.006, 21.204], [1.155, 8.921, 25.568], [-0.149, 9.037, 21.355], [6.406, 5.425, 25.569], [7.44, 5.415, 21.929], [2.38, 8.913, 21.959], [6.019, 3.779, 21.493], [5.046, 1.892, 21.677], [2.532, 0.186, 20.206], [0.834, 7.343, 21.58], [3.326, 5.376, 20.049], [2.521, 5.425, 24.095], [5.107, 0.172, 25.197], [3.963, 8.922, 25.622], [6.402, 1.921, 25.567], [3.348, 8.738, 20.08], [0.928, 0.138, 21.538], [9.215, 5.42, 25.62], [1.104, 3.672, 23.612], [2.748, 5.386, 17.991], [7.771, 1.919, 24.096], [7.772, 5.42, 24.095], [3.961, 1.926, 25.623], [7.372, 8.923, 21.985], [2.318, 2.0, 21.952], [9.966, 6.107, 21.119], [8.882, 3.668, 23.811], [7.602, 1.814, 21.95], [2.521, 1.925, 24.095], [6.354, 0.172, 23.611], [9.932, 3.744, 20.278], [5.106, 3.674, 25.198], [8.859, 2.01, 20.243], [6.352, 3.674, 23.612], [7.155, 6.754, 19.707], [1.104, 0.175, 23.61], [8.882, 7.171, 23.808], [6.171, 7.242, 21.445], [9.74, 2.556, 15.443], [2.129, 7.162, 20.05], [6.318, 0.17, 21.467], [4.613, 7.134, 19.455], [3.633, 7.174, 23.808], [9.214, 8.92, 25.622], [0.962, 3.588, 21.531], [2.116, 5.365, 21.904], [6.056, 6.954, 17.978], [3.177, 9.363, 15.332], [1.611, 0.391, 18.306], [1.159, 7.13, 16.574], [9.864, -0.02, 14.781], [6.063, 5.333, 14.783], [7.393, 3.544, 16.397], [4.674, 7.866, 16.772], [7.409, 3.542, 20.06], [-0.244, 1.773, 21.727], [2.399, 9.29, 18.219], [4.48, 9.151, 15.957], [2.777, 1.705, 18.204], [0.48, 4.428, 16.777], [8.993, 1.125, 12.772], [0.678, 0.646, 16.758], [6.404, 0.09, 18.167], [9.009, 3.73, 16.903], [5.46, 5.087, 17.234], [7.433, 6.173, 15.01], [8.658, 5.36, 14.91], [0.203, 0.637, 19.463], [1.812, 5.575, 16.421], [3.681, 5.482, 15.505], [7.26, 6.973, 16.274], [2.206, 3.615, 19.998], [4.989, 4.81, 15.826], [9.23, -0.254, 13.425], [5.056, 0.617, 19.43], [6.678, 2.206, 13.932], [9.168, 2.486, 18.157], [5.666, 9.086, 14.847]]}, "run_times": ["melt and quench of 2 cells with the learned potential PET-MAD, 64 runs (174 atoms): 2,220 to 6,675 s each on 4 vCPUs (AMD EPYC, Intel Xeon).", "r²SCAN relaxation, 128 runs (174 atoms): 137 to 687 s each on 16 vCPUs (AMD EPYC, Intel Xeon).", "HSE06 single point, 4 runs (174 atoms): 412 to 804 s each on 16 vCPUs (AMD EPYC, Intel Xeon)."]}